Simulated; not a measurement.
{"formula": "BeSe", "space_group": "F-43m", "property": "point defect", "of": {"defect": "Mg on Be's site"}, "method": {"name": "r²SCAN supercell at one k-point, searched from several starting structures in PBEsol, corrected for its size, and set against HSE06's band edges", "program": "VASP 6.6.1, with our DFT code for the band edges and the permittivity, and pydefect 0.10.1 for the correction", "known_error": "This sort of defect wasn't checked systematically, but donors' levels deeper than 0.1 eV were 0.4 eV from measured ones on average, and anion vacancies' 0.6 eV; formation energies were 0.5 eV off for Schottky and Frenkel pairs, nearly all in halides, and a like calculation of neutral oxygen vacancies was 0.8 eV off."}, "notes": ["An electron that might trap itself beside it wasn't sought. Only the nearest neighbours are listed, so longer bonds may be left out. HSE06 often makes so wide a gap too narrow, by a few tenths of an eV or, in the widest, by over 2 eV, so levels may lie further from one edge or both than is given, and one just inside the true gap may be missed. The edges' error also passes into the formation energies of charged states, and of those with a shallow or localised carrier.", "The remaining notes are on the crystal's structure and ground state.", "The gap in r²SCAN is typically 20 to 30% too narrow, by our tests."], "structure": {"cell": {"a": 5.162}, "sites": [["Be", "4a", 0, 0, 0], ["Se", "4c", 0.25, 0.25, 0.25]], "relaxed_in": "r²SCAN", "starting_structure": "a calculated one from the Materials Project"}, "values": {"host_band_gap_eV": 3.49, "stable_charges": [0], "transition_levels": [], "formation_energy_with_fermi_level_at_valence_band_top_eV": {"0": 0.81}, "formation_energy_with_fermi_level_in_mid_gap_eV": 0.81, "growth_for_these_energies": {"favours_the_defect": "most", "chemical_potentials_from_elements_at_0_K_eV": {"Mg": -1.07, "Be": 0.0}, "in_equilibrium_with": ["solid MgSe from the Materials Project"]}}, "ground_state": {"method": "r²SCAN", "program": "our DFT code", "energy_above_hull_meV_per_atom": 0, "magnetic_order": "none"}, "notes_on_the_results": {"notes": ["Charges from +2 to −2 were calculated, in a supercell of 54 atoms whose images lie 11.0 Å apart. There, at one mean-value k-point, away from Γ, VASP relaxed 13 defect structures with PBEsol, and then, with r²SCAN, the best at each charge that the defect held. A relaxation stops, often at its first step in the second functional, once it is predicted to gain under 4 meV more in the first or 8 meV in the second, and that gain is counted. One that runs out of steps may have up to 50 meV left. The size correction (after Kumagai and Oba) uses a static permittivity of 7.5.", "Aligned by the mean electrostatic potential, HSE06's valence-band top lies 0.33 eV below r²SCAN's, and its conduction-band bottom 0.04 eV above r²SCAN's, whose gap is 3.12 eV with the supercell's settings. Unless it is said below, a deep level stays put while those edges move, so its depth changes by that edge's shift.", "The defect is neutral at every Fermi level, with no level in the gap.", "At a charge of 0, it has 4 Se at 2.44 Å, where Be had 4 Se at 2.24 Å."]}, "run_times": {"this_property": ["Our DFT code, r²SCAN single point (2 atoms, 7×7×7 k-mesh): 6 s on 4 vCPUs (Intel Xeon).", "Our DFT code, HSE06 single point with band energies (2 atoms, 5×5×5 k-mesh, bands at 2 k-points): 7 s on 16 vCPUs (Intel Xeon).", "Our DFT code, r²SCAN single point with band energies (2 atoms, 8×8×8 k-mesh, bands at 4 k-points): 5 s on 4 vCPUs (Intel Xeon).", "Our DFT code, r²SCAN DFPT Γ-point phonons, permittivity and Born charges with their ground state (2 atoms, 7×7×7 k-mesh, 7×7×7 k-mesh for the density and further k-points of its own for the field's response): 4 s on 4 vCPUs (AMD EPYC).", "pydefect, finite-size charge corrections, 13 runs: 2 to 3 s each on 4 vCPUs (AMD EPYC), summing to 27 s.", "Its runs, timed or not, include those on the perfect crystal, and any on an element, but not those behind its hull of competing phases."]}}